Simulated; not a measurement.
{"formula": "Ca6ZnAl2", "space_group": "Immm", "property": "electric field gradients and quadrupole couplings", "method": {"name": "r²SCAN", "program": "dft", "known_error": "These runs use the DFT code's usual PAW data, as the ground state did."}, "notes": ["The gradients are for atoms at rest. Vzz is the tensor's principal value of largest size. A coupling is the size of eQVzz/h, for the isotope's tabulated quadrupole moment Q (Stone, IAEA, INDC(NDS)-0833, 2021). A site's number counts its element's sites in the structure's order.", "The gradients are those of the magnetic state, whose order, uneven filling of the orbitals or slight distortion can give a site a gradient or an asymmetry that the structure's symmetry forbids. Where it makes a site's atoms differ, the largest is given. An NQR line leaves out the hyperfine field of that order, which would split it.", "The remaining notes are on the crystal's structure and ground state.", "r²SCAN can give a metal moments that are too large, or that the real one lacks, and can choose the wrong order."], "caution": "Some of these results are doubtful; see the notes after them.", "values": {"sites": {"Ca1": {"Vzz_1e21_V_per_m2": 1.32, "asymmetry": 0.17, "isotope": "43Ca", "quadrupole_coupling_size_MHz": 1.3, "highest_NQR_line_MHz": 0.278}, "Ca2": {"Vzz_1e21_V_per_m2": 2.14, "asymmetry": 0.96, "isotope": "43Ca", "quadrupole_coupling_size_MHz": 2.11, "highest_NQR_line_MHz": 0.406}, "Ca3": {"Vzz_1e21_V_per_m2": -2.89, "asymmetry": 0.07, "isotope": "43Ca", "quadrupole_coupling_size_MHz": 2.85, "highest_NQR_line_MHz": 0.61}, "Zn1": {"Vzz_1e21_V_per_m2": 4.94, "asymmetry": 0.64, "isotope": "67Zn", "quadrupole_coupling_size_MHz": 14.6, "highest_NQR_line_MHz": 4.09}, "Zn2": {"Vzz_1e21_V_per_m2": -1.75, "asymmetry": 0.8, "isotope": "67Zn", "quadrupole_coupling_size_MHz": 5.16, "highest_NQR_line_MHz": 1.41}, "Al1": {"Vzz_1e21_V_per_m2": -1.72, "asymmetry": 0.32, "Vzz_axis": "along b", "isotope": "27Al", "quadrupole_coupling_size_MHz": 6.09, "highest_NQR_line_MHz": 1.79}, "Al2": {"Vzz_1e21_V_per_m2": 1.36, "asymmetry": 0.13, "Vzz_axis": "along a", "isotope": "27Al", "quadrupole_coupling_size_MHz": 4.81, "highest_NQR_line_MHz": 1.44}}}, "structure": {"cell": {"a": 10.098, "b": 10.462, "c": 10.93}, "sites": [["Ca", "8l", 0, 0.2939, 0.3294], ["Ca", "8m", 0.1951, 0, 0.2496], ["Ca", "8n", 0.1761, 0.2661, 0], ["Zn", "2a", 0, 0, 0], ["Zn", "2c", 0.5, 0.5, 0], ["Al", "4e", 0.3626, 0, 0], ["Al", "4j", 0.5, 0, 0.3817]], "relaxed_in": "r²SCAN", "starting_structure": "a calculated one from the Alexandria database"}, "ground_state": {"method": "r²SCAN", "program": "dft", "energy_above_hull_meV_per_atom": 77, "magnetic_order": "ferromagnetic"}, "notes_on_the_results": {"notes": ["At Ca1, Ca2, Ca3, Zn1 and Zn2, a coarser mesh of k-points may change the gradient by up to a quarter, or by 0.04 × 10²¹ V/m² where it is small.", "Where the asymmetry is near 1, Vzz's sign and axis say little."]}, "run_times": {"this_property": ["r²SCAN single point with electric field gradients (18 atoms, 7×7×7 k-mesh, spin-polarised): 3.1 min on 16 vCPUs (Intel Xeon).", "r²SCAN single point with electric field gradients on a coarser k-mesh as a check (18 atoms, 192 k-points, spin-polarised): 2.6 min on 16 vCPUs (Intel Xeon).", "Together these used 90 vCPU-minutes."]}}